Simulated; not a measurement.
{"formula": "MgSiP2", "space_group": "I-42d", "property": "point defect", "of": {"defect": "As on Si's site"}, "method": {"name": "r²SCAN supercell at one k-point, searched from several starting structures in PBEsol, corrected for its size, and set against HSE06's band edges", "program": "VASP 6.6.1, with our DFT code for the band edges and the permittivity, and pydefect 0.10.1 for the correction", "known_error": "Twenty donors' levels were 0.15 eV from measured ones on average, but the seven deeper than 0.1 eV were 0.4 off and the worst 1.4; formation energies were 0.5 eV off for Schottky and Frenkel pairs, nearly all in halides, and a like calculation of neutral oxygen vacancies was 0.8 eV off."}, "notes": ["Charges from +1 to −1 were calculated, in a supercell of 48 atoms whose images lie 10.4 Å apart. There, at one mean-value k-point, away from Γ, VASP relaxed nine defect structures with PBEsol, and then, with r²SCAN, the best at each charge that the defect held. A relaxation stops, often at its first step in the second functional, once it is predicted to gain under 4 meV more in the first or 8 meV in the second, and that gain is counted. One that runs out of steps may have up to 50 meV left. The size correction (after Kumagai and Oba) uses a static permittivity of 10.0 to 10.4 by axis.", "Only the nearest neighbours are listed, so longer bonds may be left out.", "The remaining notes are on the crystal's structure and ground state.", "The gap in r²SCAN is typically 20 to 30% too narrow, by our tests."], "caution": "Some of these results are doubtful; see the notes after them.", "structure": {"cell": {"a": 5.722, "c": 10.192}, "sites": [["Mg", "4a", 0, 0, 0], ["Si", "4b", 0, 0, 0.5], ["P", "8d", 0.2927, 0.25, 0.125]], "relaxed_in": "r²SCAN", "starting_structure": "a calculated one from the Open Quantum Materials Database"}, "values": {"host_band_gap_eV": 2.0, "stable_charges": [1, 0], "transition_levels": [{"charges": "+1/0", "above_valence_band_eV": 1.65, "below_conduction_band_eV": 0.35}], "formation_energy_with_fermi_level_at_valence_band_top_eV": {"+1": 0.0, "0": 1.65, "-1": 3.7}, "formation_energy_with_fermi_level_in_mid_gap_eV": 1.0, "growth_for_these_energies": {"favours_the_defect": "most", "chemical_potentials_from_elements_at_0_K_eV": {"As": -0.06, "Si": -0.47}, "in_equilibrium_with": ["solid MgP₄ from the Materials Project", "solid Mg₃As₂ from the Materials Project", "solid MgAs₄ from the Materials Project"]}, "unpaired_electrons": {"+1": 0, "0": 1}, "capture_of_a_carrier": {"charge_before": 0, "captures": "hole", "zero_phonon_line_eV": 1.65, "relaxation_energy_eV": 0.23, "mean_phonon_energy_meV": 39, "huang_rhys_factor": 5.8, "classical_barrier_to_nonradiative_capture_eV": 2.23, "emission_peak_if_radiative_eV": 1.42, "emission_width_at_300_K_eV": 0.28}}, "ground_state": {"method": "r²SCAN", "program": "our DFT code", "energy_above_hull_meV_per_atom": 0, "magnetic_order": "none"}, "notes_on_the_results": {"notes": ["Aligned by the mean electrostatic potential, HSE06's valence-band top lies 0.31 eV below r²SCAN's, and its conduction-band bottom 0.06 eV above r²SCAN's, whose gap is 1.62 eV with the supercell's settings. Unless it is said below, a deep level stays put while those edges move, so its depth changes by that edge's shift.", "No negative state was found to be stable in the gap (though the crossing (0/−1) lies only 0.05 eV inside the conduction band).", "At a charge of +1, it has 4 P at 2.33 Å, where Si had 4 P at 2.25 Å. At a charge of 0, with one unpaired electron and 79% of the atoms' spin on four P and one As, it has 4 P at 2.39 Å, where Si had 4 P at 2.25 Å.", "At a charge of 0 the defect can capture a hole from the valence-band top, which frees 1.65 eV. The atoms then move, by 1.5 amu^½ Å in mass-weighted distance, and give 0.23 eV to phonons, so the emission peaks at 1.42 eV. Of that relaxation, 0.05 eV is the correction for the cell's size, mostly for the ions' polarisation beyond it. The motion and its forces are only those within the cell. By the forces that set off that motion, the phonons' mean energy is 39 meV, and so the Huang–Rhys factor is 5.8. That makes the band 0.22 eV wide at half its height in the cold, and 0.28 eV at 300 K. The two states' parabolas cross 2.2 eV up, which is the classical barrier to capture without light. Any error in HSE06's gap passes into these energies. Stiff modes rule the phonons' mean energy, so the Huang–Rhys factor is a lower bound. In our tests in GaN, this method's emission peaks were 0.15 to 0.9 eV too low.", "These further numbers aren't settled. At a charge of 0 the search for a trapped electron found one that is bound by 0.55 eV, but only 24% of it lies on its leading atom. The distortion that traps the electron costs 0.25 eV, so that its light would peak at 1.20 eV."]}, "run_times": {"this_property": ["Our DFT code, r²SCAN single point (8 atoms, 75 k-points): 5 s on 4 vCPUs (AMD EPYC).", "Our DFT code, HSE06 single point with band energies (8 atoms, 75 k-points, bands at 4 k-points): 31 s on 16 vCPUs (AMD EPYC).", "Our DFT code, r²SCAN single point with band energies (8 atoms, 5×5×5 k-mesh, bands at 4 k-points): 7 s on 4 vCPUs (AMD EPYC).", "Our DFT code, r²SCAN DFPT Γ-point phonons, permittivity and Born charges with their ground state (8 atoms, 5×5×5 k-mesh, 5×5×5 k-mesh for the density and further k-points of its own for the field's response): 1.8 min on 4 vCPUs (Intel Xeon).", "pydefect, finite-size charge corrections, 14 runs: 2 to 3 s each on 4 vCPUs (AMD EPYC), summing to 30 s.", "Its runs, timed or not, include those on the perfect crystal, and any on an element, but not those behind its hull of competing phases."]}}